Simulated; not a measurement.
{"formula": "Zr4AuGeC2", "space_group": "P-6m2", "property": "plasma frequency and Fermi velocity", "method": {"name": "r²SCAN", "program": "The DFT code and BoltzTraP2 26.3.1", "known_error": "In our tests on 28 metals, its plasma frequencies missed the measured ones by 13% in the median and were mostly too high, most of all in the magnets Fe and FeSn, at 1.7 and 2.6 times the measured."}, "notes": ["BoltzTraP2 interpolated the bands from 1897 irreducible k-points. The sums over the Fermi surface are at 300 K, without spin–orbit coupling. The plasma frequency is Drude's, unscreened. All electrons are taken to have one mean free path λ, which isn't calculated. Correlations that make electrons heavier are left out."], "values": {"plasma_frequency_eV": 3.4, "rms_fermi_velocity_1e5_m_per_s": 4.16, "resistivity_times_mean_free_path_1e-16_ohm_m2": 19.6, "lowest_plasma_frequency_eV": 1.96, "highest_plasma_frequency_eV": 3.93, "resistivity_times_mean_free_path_along_best_axis_1e-16_ohm_m2": 15.3, "resistivity_times_mean_free_path_along_worst_axis_1e-16_ohm_m2": 45.4}, "structure": {"cell": {"a": 3.342, "c": 13.889}, "sites": [["Zr", "2g", 0, 0, 0.3452], ["Zr", "2h", "1/3", "2/3", 0.1608], ["Au", "1a", 0, 0, 0], ["Ge", "1d", "1/3", "2/3", 0.5], ["C", "2i", "2/3", "1/3", 0.254]], "relaxed_in": "r²SCAN", "starting_structure": "a calculated one from the Open Quantum Materials Database"}, "ground_state": {"method": "r²SCAN", "program": "dft", "energy_above_hull_meV_per_atom": 77, "magnetic_order": "none"}, "notes_on_the_results": {"notes": ["The plasma frequency is 3.93 eV in the ab plane and 1.96 along c, with a root mean square of 3.40. On their own k-mesh, these sums have 0.43 states per eV and atom at the Fermi level.", "The resistivity times λ is 15.3 × 10⁻¹⁶ Ω m² in the ab plane and 45.4 along c, with a harmonic mean of 19.6."]}, "run_times": {"this_property": ["r²SCAN single point with band energies, 2 runs (8 atoms, 432 k-points): 21 s (bands at 72 k-points) and 29 s (bands at 132 k-points) on 4 vCPUs (AMD EPYC).", "r²SCAN single point with band energies, 7 runs (8 atoms, 432 k-points): from 10 s (bands at 300 k-points) to 39 s (bands at 1,897 k-points) on 16 vCPUs (AMD EPYC), summing to 2.2 min.", "BoltzTraP2, band interpolation and Boltzmann transport, 5 runs (8 atoms, 5 bands): from 4 s (72 irreducible k-points) to 39 s (1,897 irreducible k-points) on 4 vCPUs (AMD EPYC), summing to 62 s.", "Together these used 43 vCPU-minutes."]}}